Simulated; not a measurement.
{"formula": "InAlWO6", "space_group": "P-31c", "property": "infrared spectrum", "method": {"name": "r²SCAN, from the harmonic vibrations at Γ and the Born charges", "program": "dft", "known_error": "In our tests of r²SCAN on 200 measured infrared and Raman lines of 41 crystals, half of the frequencies were within 1.6% and nine in ten within 7%, soft ones worst, but no intensity was compared with a measurement."}, "notes": ["By symmetry, the optical modes are 3A1g + 8Eg, seen in Raman spectra alone; 5A2u + 9Eu, seen in infrared spectra alone; and 4A1u + 5A2g, seen in neither.", "Only a few kinds of bond are examined in naming a mode's motion, so it may also stretch others.", "The lines are at their harmonic, transverse frequencies. Stability away from Γ wasn't calculated. Intensities are areas, averaged over directions and for a mole of the formula as it's written. A relative one has the largest as 100, and is null where symmetry forbids the line. Brackets give the direction of the field that is absorbed. Only the main shares of the kinetic energy are given.", "The values leave out spin–orbit coupling.", "The remaining notes are on the crystal's structure and ground state.", "In a wide-gap oxide of Ti, V, Nb, Ta, Mo or W, the gap in r²SCAN is typically 0 to 15% below the measured edge of absorption, by our tests."], "values": {"infrared_active_lines": 14, "strongest_line_cm-1": 508, "its_intensity_km_per_mol": 3076, "total_intensity_km_per_mol": 9954, "highest_polar_longitudinal_frequency_cm-1": 800, "lines": [{"frequency_cm-1": 104, "symmetry": "Eg", "relative_intensity": null, "raman_active": true, "kinetic_energy": "W 64%, O 27%"}, {"frequency_cm-1": 122, "symmetry": "A2g", "relative_intensity": null, "raman_active": false, "kinetic_energy": "W 89%"}, {"frequency_cm-1": 130, "symmetry": "Eu (⊥ c)", "relative_intensity": 9, "raman_active": false, "kinetic_energy": "In 90%"}, {"frequency_cm-1": 134, "symmetry": "A2u (∥ c)", "relative_intensity": 14, "raman_active": false, "kinetic_energy": "Al 40%, O 35%, W 18%"}, {"frequency_cm-1": 175, "symmetry": "A2u (∥ c)", "relative_intensity": 4, "raman_active": false, "kinetic_energy": "In 58%, W 27%"}, {"frequency_cm-1": 183, "symmetry": "Eu (⊥ c)", "relative_intensity": 8, "raman_active": false, "kinetic_energy": "In 71%, W 19%"}, {"frequency_cm-1": 206, "symmetry": "A1u", "relative_intensity": null, "raman_active": false, "kinetic_energy": "In 98%"}, {"frequency_cm-1": 216, "symmetry": "A2g", "relative_intensity": null, "raman_active": false, "kinetic_energy": "Al 64%, O 36%"}, {"frequency_cm-1": 240, "symmetry": "Eu (⊥ c)", "relative_intensity": 11, "raman_active": false, "kinetic_energy": "O 94%"}, {"frequency_cm-1": 269, "symmetry": "Eg", "relative_intensity": null, "raman_active": true, "kinetic_energy": "O 84%"}, {"frequency_cm-1": 298, "symmetry": "Eu (⊥ c)", "relative_intensity": 60, "raman_active": false, "kinetic_energy": "O 72%, W 20%"}, {"frequency_cm-1": 313, "symmetry": "Eg", "relative_intensity": null, "raman_active": true, "kinetic_energy": "O 87%"}, {"frequency_cm-1": 353, "symmetry": "A2u (∥ c)", "relative_intensity": 0, "raman_active": false, "kinetic_energy": "O 72%, Al 17%"}, {"frequency_cm-1": 374, "symmetry": "A2g", "relative_intensity": null, "raman_active": false, "kinetic_energy": "O 82%"}, {"frequency_cm-1": 396, "symmetry": "A1u", "relative_intensity": null, "raman_active": false, "kinetic_energy": "O 100%"}, {"frequency_cm-1": 397, "symmetry": "Eg", "relative_intensity": null, "raman_active": true, "kinetic_energy": "O 82%"}, {"frequency_cm-1": 411, "symmetry": "Eu (⊥ c)", "relative_intensity": 2, "raman_active": false, "kinetic_energy": "O 67%, Al 25%"}, {"frequency_cm-1": 423, "symmetry": "A1g", "relative_intensity": null, "raman_active": true, "kinetic_energy": "O 100%"}, {"frequency_cm-1": 460, "symmetry": "Eg", "relative_intensity": null, "raman_active": true, "kinetic_energy": "Al 59%, O 39%", "motion": "stretches Al–O"}, {"frequency_cm-1": 463, "symmetry": "Eu (⊥ c)", "relative_intensity": 29, "raman_active": false, "kinetic_energy": "O 55%, Al 42%", "motion": "stretches Al–O"}, {"frequency_cm-1": 508, "symmetry": "Eu (⊥ c)", "relative_intensity": 100, "raman_active": false, "kinetic_energy": "O 81%, Al 18%", "motion": "stretches Al–O"}, {"frequency_cm-1": 521, "symmetry": "A2u (∥ c)", "relative_intensity": 14, "raman_active": false, "kinetic_energy": "O 76%, Al 23%", "motion": "stretches Al–O"}, {"frequency_cm-1": 527, "symmetry": "Eg", "relative_intensity": null, "raman_active": true, "kinetic_energy": "O 87%", "motion": "stretches Al–O"}, {"frequency_cm-1": 530, "symmetry": "A2g", "relative_intensity": null, "raman_active": false, "kinetic_energy": "O 91%", "motion": "stretches Al–O"}, {"frequency_cm-1": 609, "symmetry": "Eg", "relative_intensity": null, "raman_active": true, "kinetic_energy": "O 100%", "motion": "stretches W–O"}, {"frequency_cm-1": 618, "symmetry": "A1g", "relative_intensity": null, "raman_active": true, "kinetic_energy": "O 100%", "motion": "stretches Al–O"}, {"frequency_cm-1": 620, "symmetry": "A2u (∥ c)", "relative_intensity": 49, "raman_active": false, "kinetic_energy": "O 84%", "motion": "stretches W–O"}, {"frequency_cm-1": 622, "symmetry": "A1u", "relative_intensity": null, "raman_active": false, "kinetic_energy": "O 98%", "motion": "stretches Al–O"}, {"frequency_cm-1": 638, "symmetry": "Eu (⊥ c)", "relative_intensity": 11, "raman_active": false, "kinetic_energy": "O 99%", "motion": "stretches W–O"}, {"frequency_cm-1": 646, "symmetry": "Eg", "relative_intensity": null, "raman_active": true, "kinetic_energy": "O 93%", "motion": "stretches W–O"}, {"frequency_cm-1": 676, "symmetry": "Eu (⊥ c)", "relative_intensity": 12, "raman_active": false, "kinetic_energy": "O 94%", "motion": "stretches W–O"}, {"frequency_cm-1": 792, "symmetry": "A2g", "relative_intensity": null, "raman_active": false, "kinetic_energy": "O 82%", "motion": "stretches W–O"}, {"frequency_cm-1": 826, "symmetry": "A1u", "relative_intensity": null, "raman_active": false, "kinetic_energy": "O 99%", "motion": "stretches W–O"}, {"frequency_cm-1": 828, "symmetry": "A1g", "relative_intensity": null, "raman_active": true, "kinetic_energy": "O 100%", "motion": "stretches W–O"}]}, "structure": {"cell": {"a": 4.982, "c": 9.185}, "sites": [["In", "2b", 0, 0, 0], ["Al", "2c", "1/3", "2/3", 0.25], ["W", "2d", "2/3", "1/3", 0.25], ["O", "12i", 0.0027, 0.36, 0.1375]], "relaxed_in": "r²SCAN", "starting_structure": "a calculated one from the Alexandria database"}, "ground_state": {"method": "r²SCAN", "program": "dft", "energy_above_hull_meV_per_atom": 12, "magnetic_order": "none"}, "notes_on_the_results": {"notes": ["The Born charges, as means over directions and each element's atoms, are 4.04 for In, 2.95 for Al, 7.31 for W and −2.38 for O. A line's dipole needn't follow from the mean Born charges, since their principal values run from 1.53 to 3.66 for Al and from −3.89 to −1.21 for O."]}, "run_times": {"this_property": ["r²SCAN DFPT Γ-point phonons, permittivity and Born charges with their ground state (18 atoms, 75 k-points, further k-points of its own for the field's response): 33 s on 16 vCPUs (AMD EPYC)."]}}